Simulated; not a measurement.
{"formula": "InTe", "space_group": "P4/m", "property": "orbital make-up of the electronic states", "method": {"name": "r²SCAN+rVV10, with Löwdin's projections of the states", "program": "our DFT code", "known_error": "In our tests on 61 crystals, our DFT code and VASP agreed within 0.05 eV on a centre and 1 point on a share nine times in ten, but another choice of orbitals often changes a share by 10 to 60% of itself, and typically moves a centre by 0.1 eV, or by 0.3 for an early metal's d and 0.7 for a metal's p."}, "notes": ["Our DFT code projects the states on free atoms' orbitals, made orthogonal by Löwdin's method, and our own script averages over energy, so counts and shares are approximate.", "A shell's centre is the mean energy of the middle 80% of its filled states, over all its element's atoms, and its marks are the means around their 10% and 90% points. Its count includes its share of the bonds, so a formally empty shell has one too.", "Energies are from the Fermi level, and states are counted down to −17 eV. A shell may have gaps between its marks, so its centre is a mean and needn't be a level. Weight in a distant band can pull a mark far out, and the centre too.", "Densities of states are of both spins, and are converged to about 5%, except beside narrow peaks and in dips. Those at the Fermi level are averaged over about 0.1 eV, so beside a steep edge they take in its tail.", "The rest of the states lies in shells that aren't named, such as most elements' outer s, or in no orbital, as between the atoms.", "These states are calculated without spin–orbit coupling, which would split In 5p and Te 5p."], "caution": "The crystal's structure or ground state is in some doubt; see the notes after the results.", "values": {"filled_shells": {"In 5s": {"electrons_per_atom": 1.3, "centre_eV": -5.39, "lower_mark_eV": -9.2, "upper_mark_eV": -1.1}, "In 5p": {"electrons_per_atom": 1.7, "centre_eV": null, "lower_mark_eV": null, "upper_mark_eV": -1.4}, "Te 5s": {"electrons_per_atom": 1.7, "centre_eV": -11.63, "lower_mark_eV": -12.5, "upper_mark_eV": -7.8}, "Te 5p": {"electrons_per_atom": 4.2, "centre_eV": -3.17, "lower_mark_eV": -5.9, "upper_mark_eV": -1.5}}, "states_at_the_fermi_level_per_eV_per_atom": 0.26, "mean_states_per_eV_per_atom_in_ranges_from_the_fermi_level": {"−1.5 to 0 eV": 0.29, "−0.3 to 0 eV": 0.19, "0 to 0.3 eV": 0.28, "0 to 1.5 eV": 0.32}, "shares_at_the_fermi_level_percent": {"Te 5p": 42, "In 5s": 32, "In 5p": 17, "Te 5s": 5, "the rest": 3}, "states_at_the_fermi_level_per_eV_per_atom_of_its_element": {"In 5s": 0.17, "In 5p": 0.092, "Te 5s": 0.029, "Te 5p": 0.22}}, "structure": {"cell": {"a": 11.716, "c": 4.241}, "sites": [["In", "4j", 0.0323, 0.3863, 0], ["In", "4k", 0.2639, 0.6115, 0.5], ["Te", "4j", 0.2744, 0.4105, 0], ["Te", "4k", 0.0494, 0.7501, 0.5]], "relaxed_in": "r²SCAN+rVV10", "starting_structure": "a calculated one from the Alexandria database"}, "ground_state": {"method": "r²SCAN+rVV10", "program": "our DFT code", "energy_above_hull_meV_per_atom": 128, "magnetic_order": "none"}, "notes_on_the_results": {"notes": ["Part of In 5p lies far down, among the s bands, which pull its lower mark down to −11.8 eV, and can pull its centre too, which comes out at −4.51 eV, so neither is given as a value.", "Within 1.5 eV of the Fermi level the density of states, per eV and atom and averaged over about 0.1 eV, is highest (0.75) at −1.35 eV. Within 1.5 eV of the Fermi level it is lowest (0.083) at −1.05 eV.", "The remaining notes are on the crystal's structure and ground state.", "The crystal lies 128 meV per atom above another structure of this formula, one built by analogy with a form of InSe, in space group R3m."]}, "run_times": {"this_property": ["Our DFT code, r²SCAN+rVV10 single point with density of states (16 atoms, 81 k-points, 576-point k-mesh for the density of states): 63 s on 16 vCPUs (Intel Xeon)."]}}